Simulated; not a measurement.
{"formula": "La3Pd2Zn2Si4", "space_group": "Immm", "property": "orbital make-up of the electronic states", "method": {"name": "r²SCAN, with Löwdin's projections of the states", "program": "our DFT code", "known_error": "In our tests on 61 crystals, our DFT code and VASP agreed within 0.05 eV on a centre and 1 point on a share nine times in ten, but another choice of orbitals often changes a share by 10 to 60% of itself, and typically moves a centre by 0.1 eV, or by 0.3 for an early metal's d and 0.7 for a metal's p."}, "notes": ["Our DFT code projects the states on free atoms' orbitals, made orthogonal by Löwdin's method, and our own script averages over energy, so counts and shares are approximate.", "A shell's centre is the mean energy of the middle 80% of its filled states, over all its element's atoms, and its marks are the means around their 10% and 90% points. Its count includes its share of the bonds, so a formally empty shell has one too.", "In our tests against measurement (in arXiv:1505.05245 and arXiv:2007.11150), r²SCAN put the d states of Zn and Cd 1.6 to 3.2 eV too high.", "Energies are from the Fermi level, and states are counted down to −12 eV, or −17 for La 5d, Zn 3d and Si 3p. A shell may have gaps between its marks, so its centre is a mean and needn't be a level. Weight in a distant band can pull a mark far out, and the centre too.", "Densities of states are of both spins, and are converged to about 5%, except beside narrow peaks and in dips. Those at the Fermi level are averaged over about 0.1 eV, so beside a steep edge they take in its tail.", "The rest of the states lies in shells that aren't named, such as most elements' outer s, or in no orbital, as between the atoms. Most metals' empty p shells aren't projected on, so their neighbours' counts and shares take in part of that weight.", "The d shell of La is wide enough to take in part of the neighbours' states, so its weight in the filled states and at the Fermi level can be too high.", "The f shell of La is empty in the free atom, so its count is mixed in from other states, and its weight in the filled states and at the Fermi level depends much on the projection."], "structure": {"cell": {"a": 4.227, "b": 4.266, "c": 25.154}, "sites": [["La", "2a", 0, 0, 0], ["La", "4j", 0.5, 0, 0.3525], ["Pd", "4j", 0.5, 0, 0.0958], ["Zn", "4i", 0, 0, 0.2498], ["Si", "4i", 0, 0, 0.4521], ["Si", "4j", 0.5, 0, 0.1925]], "relaxed_in": "r²SCAN", "starting_structure": "a calculated one from the Open Quantum Materials Database"}, "values": {"filled_shells": {"La 5d": {"electrons_per_atom": 2.1, "centre_eV": -2.61, "lower_mark_eV": -7.4, "upper_mark_eV": -0.4}, "La 4f": {"electrons_per_atom": 0.2, "centre_eV": -1.74, "lower_mark_eV": -4.9, "upper_mark_eV": -0.2}, "Pd 4d": {"electrons_per_atom": 9.2, "centre_eV": -3.55, "lower_mark_eV": -4.8, "upper_mark_eV": -2.1}, "Zn 3d": {"electrons_per_atom": 9.9, "centre_eV": -7.74, "lower_mark_eV": -8.2, "upper_mark_eV": -7.4}, "Si 3p": {"electrons_per_atom": 3.2, "centre_eV": -2.71, "lower_mark_eV": -5.9, "upper_mark_eV": -0.6}}, "states_at_the_fermi_level_per_eV_per_atom": 0.41, "mean_states_per_eV_per_atom_in_ranges_from_the_fermi_level": {"−1.5 to 0 eV": 0.51, "−0.3 to 0 eV": 0.44, "0 to 0.3 eV": 0.35, "0 to 1.5 eV": 0.37}, "shares_at_the_fermi_level_percent": {"La 5d": 45, "Si 3p": 30, "Pd 4d": 8, "La 4f": 4, "the rest": 13}, "states_at_the_fermi_level_per_eV_per_atom_of_its_element": {"La 5d": 0.67, "La 4f": 0.065, "Pd 4d": 0.17, "Zn 3d": 0.007, "Si 3p": 0.33}}, "ground_state": {"method": "r²SCAN", "program": "our DFT code", "energy_above_hull_meV_per_atom": 22, "magnetic_order": "none"}, "notes_on_the_results": {"notes": ["Within 1.5 eV of the Fermi level the density of states, per eV and atom and averaged over about 0.1 eV, is highest (0.64) at −0.95 eV. Within 1.5 eV of the Fermi level it is lowest (0.18) at +1.20 eV."]}, "run_times": {"this_property": ["Our DFT code, r²SCAN single point with density of states (11 atoms, 9×9×9 k-mesh, 16×16×16 k-mesh for the density of states): 60 s on 16 vCPUs (AMD EPYC)."]}}